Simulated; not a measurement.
{"reaction": "TiMe4 + NH3 → TiMe3(NH2) + CH4", "what": "Exchange of Me in tetramethyltitanium with NH3, in the gas", "ligands": {"Me": "methyl", "NH2": "amido"}, "about": "Each species is calculated as one uncharged molecule in vacuum, in its lowest form found, whatever its form in a real solid, liquid or vapour. Molecules are chosen to fill series, and some have never been made.", "series": ["Exchange of Me in MMe4 with NH3, in the gas", "Exchange of X in TiX4 with NH3, in the gas", "Exchange of Me in TiMe4 with a co-reactant, in the gas"], "method": {"program": "The DFT code, in Gaussian basis sets, with all electrons and scalar relativity (X2C).", "structures": "Shapes, conformers and spins were searched with the learned potential OrbMol-v2. The lowest few of each spin were then relaxed in PBE0-D3(BJ), which also gave the harmonic vibrations. That used x2c-TZVPPall on C and H, and the energies' basis on other atoms.", "energies": "Single points on those structures, each with a search for lower electronic states, in x2c-TZVPPall (quadruple zeta from K on) with added diffuse functions, and with no counterpoise correction. Open shells are unrestricted, and so is a singlet where that lowers it. Each species has the spin that is lowest in ωB97M-V, which is the main method. ωB97M(2) is a double hybrid.", "CCSD(T)": "On restricted Hartree–Fock orbitals, in x2c-TZVPPall, plus MP2's change on going to x2c-QZVPPall with added diffuse functions. Hf to Hg instead have cc-pwCVTZ-PP and cc-pwCVQZ-PP, with core potentials. The valence is correlated, with any shells just under it, and the rest is frozen. It isn't extrapolated to a complete basis.", "thermal_terms": "An ideal gas at 1 bar, of rigid rotors with PBE0-D3(BJ)'s unscaled harmonic vibrations. The entropy of modes under about 100 cm⁻¹ is damped by Grimme's formula. Only one conformer counts, so entropies and free energies of floppy molecules are rough. All the methods share these terms, and the spin–orbit shift.", "charges_and_bond_orders": "Intrinsic charges and spin populations come from the DFT code's own form of intrinsic atomic orbitals, and bond orders are Wiberg–Mayer indices in similar orbitals.", "spin_orbit_coupling": "Only degenerate radicals' first-order lowering is counted, from their PBE0 orbitals, or for a free atom from the DFT code's built-in PBE atom."}, "check_against_measurements": "This reaction counts as unchecked, as the check had too few cases like it. On 30 measured exchange enthalpies (nearly all the mean, per ligand, of replacing all of a centre's halides, methyls or hydrides with HF or water), ωB97M-V is off by a mean of 5 kJ/mol (11%), and passes the marks that were set beforehand.", "check_of_the_search": "Of 139 random reactions that were searched again, with 2.5 times the effort and other random starts, 0 of 263 species and 2 of 32 saddles came out over 4 kJ/mol lower. The largest fall in a barrier was 41 kJ/mol (13%). The reaction enthalpies moved by a mean of 0.1 kJ/mol (0.04%). That leaves out 1 whose repeat hadn't ended.", "products_less_reactants": {"enthalpy_at_298_K_kJ_per_mol": {"ωB97M-V": -109.9, "PBE0-D3(BJ)": -108.2, "r²SCAN-D4": -112.3, "ωB97M(2)": -115.6, "CCSD(T)": -115.7}, "agreement": "The 5 values agree on its sign. They span 7 kJ/mol, or 7% of ωB97M-V's.", "its_parts_kJ_per_mol": {"ωB97M-V electronic energy": -111.2, "spin–orbit shift": 0.0, "PBE0-D3(BJ) zero-point energy": 1.4, "heating to 298 K": -0.2}, "PBE0-D3(BJ)_entropy_at_298_K_J_per_mol_K": 21, "ωB97M-V_Gibbs_energy_at_1_bar_kJ_per_mol": {"298 K": -116, "500 K": -121, "700 K": -124}, "D3(BJ)_dispersion's_part_of_PBE0's_value_kJ_per_mol": 1.3}, "barrier": {"path": "One step, in the reactant's spin, in which one molecule of the co-reactant binds to the centre, and passes a hydrogen to the leaving ligand's donor atom. No other mechanism was searched, and one may be faster. Any complex of the two reactants isn't calculated here. Where a Lewis acid meets a base such as NH3 or H2O, the barrier from their complex can be higher by 100 kJ/mol or more.", "search": "It's the lowest found in 16 tries with the learned potential OrbMol-v2, refined in PBE0-D3(BJ). Only the potential's own saddle, which lies close by, was followed downhill to both sides.", "check_against_measurements": "This kind of step is unchecked, as the check had no such case. A check on 9 measured activation energies (of β-hydride elimination from alkyls of B, Al and Ga, and of the decay of SiH4, Si2H6 and GeH4) missed its marks, as only 5 gave a saddle in PBE0. With ωB97M-V added for such saddles, 9 of the same cases give one, and ωB97M-V is off by a mean of 10 kJ/mol (6.3%), and most on Si2H6, whose saddle lies under its products. Its changes between like molecules are 83% off, and too few are clear for a verdict.", "from_the_separate_reactants_to_the_saddle_without_tunnelling": {"enthalpy_at_298_K_kJ_per_mol": {"ωB97M-V": 57.2, "PBE0-D3(BJ)": 45.0, "r²SCAN-D4": 43.2, "ωB97M(2)": 52.4, "CCSD(T)": 48.3}, "agreement": "The 5 values agree on its sign. They span 14 kJ/mol, or 25% of ωB97M-V's.", "its_parts_kJ_per_mol": {"ωB97M-V electronic energy": 61.9, "spin–orbit shift": 0.0, "PBE0-D3(BJ) zero-point energy": 2.1, "heating to 298 K": -6.8}, "PBE0-D3(BJ)_entropy_at_298_K_J_per_mol_K": -148, "ωB97M-V_Gibbs_energy_at_1_bar_kJ_per_mol": {"298 K": 101, "500 K": 130, "700 K": 157}, "D3(BJ)_dispersion's_part_of_PBE0's_value_kJ_per_mol": -12.0}, "saddle_in_PBE0-D3(BJ)": {"imaginary_wavenumber_cm⁻¹": 1359, "breaking": [{"bond": "N–H", "length_Å": 1.301, "order": 0.43}, {"bond": "Ti–C", "length_Å": 2.363, "order": 0.37}], "forming": [{"bond": "C–H", "length_Å": 1.41, "order": 0.41}, {"bond": "Ti–N", "length_Å": 2.081, "order": 0.53}], "moving_hydrogen's_intrinsic_charge_e": 0.25, "centre's_intrinsic_charge_e": 1.46, "atoms_Å": "Ti 0.000 0.000 0.000; C -1.857 0.254 1.438; H -1.637 -0.267 2.369; H -2.597 1.034 1.648; H -2.349 -0.452 0.757; C 2.072 0.230 -0.006; H 2.321 1.010 -0.735; H 2.449 0.534 0.975; H 2.572 -0.699 -0.292; C 0.268 -1.756 1.102; H 0.698 -1.573 2.091; H 0.952 -2.405 0.545; H -0.686 -2.277 1.229; C -0.642 -0.519 -1.887; H -1.436 0.159 -2.221; H 0.191 -0.456 -2.594; H -1.030 -1.542 -1.891; N -0.147 2.035 0.413; H -0.964 1.292 1.101; H -0.718 2.681 -0.113; H 0.622 2.523 0.845"}}, "rates": {"method": "Transition-state theory for this one path, with no tunnelling or recrossing, for a free precursor molecule in 100 Pa of the co-reactant. It's capped where the step or its reverse would outrun the collisions of hard spheres 5 Å across. Where the two bind by over about 90 kJ/mol, most of the precursor can be held as their complex, and reacts more slowly than this. It's the forward rate alone, in the high-pressure limit, so a small molecule at a reactor's pressure can be far slower, and a surface far faster. The rates aren't checked against measurements, and an error of 10 kJ/mol changes one 8-fold at 300 °C. The methods share their entropies, whose error can be tenfold too, and isn't in the spread.", "200 °C": {"log10_of_the_rate_per_s": {"ωB97M-V": -3.9, "PBE0-D3(BJ)": -2.6, "r²SCAN-D4": -2.4, "ωB97M(2)": -3.4, "CCSD(T)": -2.9}, "spread_across_methods_in_powers_of_ten": 1.5, "in_ωB97M-V": {"set_by": "the saddle", "ΔH_kJ_per_mol": 57, "log10_of_the_prefactor_of_exp(−ΔH/RT)_per_s": 2.4}}, "300 °C": {"log10_of_the_rate_per_s": {"ωB97M-V": -2.7, "PBE0-D3(BJ)": -1.6, "r²SCAN-D4": -1.4, "ωB97M(2)": -2.2, "CCSD(T)": -1.9}, "spread_across_methods_in_powers_of_ten": 1.3, "in_ωB97M-V": {"set_by": "the saddle", "ΔH_kJ_per_mol": 58, "log10_of_the_prefactor_of_exp(−ΔH/RT)_per_s": 2.6}}, "400 °C": {"log10_of_the_rate_per_s": {"ωB97M-V": -1.8, "PBE0-D3(BJ)": -0.8, "r²SCAN-D4": -0.7, "ωB97M(2)": -1.4, "CCSD(T)": -1.1}, "spread_across_methods_in_powers_of_ten": 1.1, "in_ωB97M-V": {"set_by": "the saddle", "ΔH_kJ_per_mol": 59, "log10_of_the_prefactor_of_exp(−ΔH/RT)_per_s": 2.8}}}, "species": [{"species": "TiMe4", "name": "tetramethyltitanium", "formula": "C4H12Ti", "spin": "singlet", "starts_relaxed": {"by the learned potential": 16, "by DFT, until clearly higher": 1}, "in_PBE0-D3(BJ)": {"bonds_to_the_centre": [{"ligand": "Me", "count": 4, "distances_Å": {"Ti–C": 2.063}, "bond_order": 0.9, "relaxed_force_constant_N_per_m": 195, "ligand's_intrinsic_charge_e": -0.36}], "angles_degrees": {"C–Ti–C": [109, 110]}, "centre's_charge_e": {"intrinsic": 1.45, "Bader": 1.96}, "dipole_moment_D": 0.01, "highest_filled_level_eV": -7.53, "orbital_gap_eV": 6.23, "zero_point_energy_kJ_per_mol": 356.3, "entropy_at_298_K_J_per_mol_K": 414, "strongest_harmonic_infrared_bands_[cm⁻¹,km/mol]": [[595, 367], [1141, 63], [1405, 34], [1414, 9], [3108, 55]], "atoms_Å": "Ti 0.000 0.000 0.000; C -1.450 0.609 1.335; H -1.311 0.111 2.301; H -1.393 1.692 1.488; H -2.447 0.362 0.954; C 1.651 1.224 0.182; H 1.482 2.171 -0.341; H 1.852 1.437 1.237; H 2.533 0.739 -0.251; C 0.549 -1.945 0.411; H 1.333 -1.964 1.176; H 0.932 -2.432 -0.492; H -0.311 -2.516 0.778; C -0.730 0.121 -1.926; H 0.089 0.306 -2.629; H -1.225 -0.815 -2.205; H -1.454 0.939 -2.009"}}, {"species": "NH3", "name": "ammonia", "formula": "H3N", "smiles": "N", "spin": "singlet"}, {"species": "TiMe3(NH2)", "name": "amidotrimethyltitanium", "formula": "C3H11NTi", "spin": "singlet", "starts_relaxed": {"by the learned potential": 24, "by DFT, until clearly higher": 1}, "in_PBE0-D3(BJ)": {"bonds_to_the_centre": [{"ligand": "Me", "count": 3, "distances_Å": {"Ti–C": 2.067}, "bond_order": 0.88, "relaxed_force_constant_N_per_m": 194, "ligand's_intrinsic_charge_e": -0.37}, {"ligand": "NH2", "count": 1, "distances_Å": {"Ti–N": 1.878}, "bond_order": 1.08, "relaxed_force_constant_N_per_m": 334, "ligand's_intrinsic_charge_e": -0.33}], "angles_degrees": {"C–Ti–C": [107, 111], "C–Ti–N": [109, 112]}, "centre's_charge_e": {"intrinsic": 1.44, "Bader": 2.02}, "dipole_moment_D": 1.22, "highest_filled_level_eV": -7.27, "orbital_gap_eV": 5.93, "zero_point_energy_kJ_per_mol": 330.9, "entropy_at_298_K_J_per_mol_K": 441, "strongest_harmonic_infrared_bands_[cm⁻¹,km/mol]": [[394, 120], [582, 133], [602, 132], [725, 179], [3559, 51]], "atoms_Å": "Ti 0.000 0.000 0.000; C 0.249 1.485 -1.417; H 0.282 1.051 -2.422; H 1.176 2.043 -1.247; H -0.590 2.186 -1.367; C -0.210 0.943 1.832; H -1.084 1.602 1.790; H -0.355 0.218 2.638; H 0.673 1.545 2.068; C -1.756 -1.038 -0.338; H -1.886 -1.848 0.386; H -1.754 -1.466 -1.345; H -2.609 -0.356 -0.250; N 1.482 -1.152 0.076; H 2.425 -0.911 -0.198; H 1.457 -2.115 0.382"}}, {"species": "CH4", "name": "methane", "formula": "CH4", "smiles": "C", "spin": "singlet"}], "run_times": ["search over shapes, conformers and spins, with the learned potential OrbMol-v2, 4 runs (4 to 17 atoms): 11 to 70 s each on 4 vCPUs (AMD EPYC).", "PBE0-D3(BJ) relaxations and vibrations, in the DFT code, 2 runs (16 to 17 atoms): 93 to 216 s each on 8 vCPUs (AMD EPYC).", "single points in four functionals, with PBE0's charges and bond orders, in the DFT code, 3 runs (16 to 21 atoms): 87 to 261 s each on 8 vCPUs (AMD EPYC).", "PBE0-D3(BJ) relaxations and vibrations, in the DFT code, 2 runs (4 to 5 atoms): 7 s each on 4 vCPUs (AMD EPYC).", "single points in four functionals, with PBE0's charges and bond orders, in the DFT code, 2 runs (4 to 5 atoms): 14 to 15 s each on 4 vCPUs (AMD EPYC).", "CCSD(T) in a triple-zeta basis, and MP2 in a quadruple-zeta one, in the DFT code, 3 runs (16 to 21 atoms): 107 to 386 s each on 16 vCPUs (AMD EPYC).", "CCSD(T) in a triple-zeta basis, and MP2 in a quadruple-zeta one, in the DFT code, 2 runs (4 to 5 atoms): 3 to 5 s each on 4 vCPUs (AMD EPYC).", "search for the saddle point, with the learned potential OrbMol-v2 (21 atoms): 443 s on 4 vCPUs (AMD EPYC).", "PBE0-D3(BJ) saddle search and vibrations, in the DFT code (21 atoms): 144 s on 8 vCPUs (AMD EPYC)."]}